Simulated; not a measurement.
{"formula": "Ca2LaIr2", "space_group": "Immm", "property": "orbital make-up of the electronic states", "method": {"name": "r²SCAN, with Löwdin's projections of the states", "program": "our DFT code", "known_error": "In our tests on 61 crystals, our DFT code and VASP agreed within 0.05 eV on a centre and 1 point on a share nine times in ten, but another choice of orbitals often changes a share by 10 to 60% of itself, and typically moves a centre by 0.1 eV, or by 0.3 for an early metal's d and 0.7 for a metal's p."}, "notes": ["Our DFT code projects the states on free atoms' orbitals, made orthogonal by Löwdin's method, and our own script averages over energy, so counts and shares are approximate.", "A shell's centre is the mean energy of the middle 80% of its filled states, over all its element's atoms, and its marks are the means around their 10% and 90% points. Its count includes its share of the bonds, so a formally empty shell has one too.", "Energies are from the Fermi level, and states are counted down to −12 eV, or −17 for La 5d. A shell may have gaps between its marks, so its centre is a mean and needn't be a level. Weight in a distant band can pull a mark far out, and the centre too.", "Densities of states are of both spins, and are converged to about 5%, except beside narrow peaks and in dips. Those at the Fermi level are averaged over about 0.1 eV, so beside a steep edge they take in its tail.", "The rest of the states lies in shells that aren't named, such as most elements' outer s, or in no orbital, as between the atoms. Most metals' empty p shells aren't projected on, so their neighbours' counts and shares take in part of that weight.", "The empty d shell of Ca is projected on for the shares, and not for the counts.", "The d shells of Ca and La are wide enough to take in part of the neighbours' states, so their weight in the filled states and at the Fermi level can be too high.", "The f shell of La is empty in the free atom, so its count is mixed in from other states, and its weight in the filled states and at the Fermi level depends much on the projection.", "These states are calculated without spin–orbit coupling, which would split Ir 5d."], "structure": {"cell": {"a": 4.432, "b": 6.127, "c": 8.96}, "sites": [["Ca", "4i", 0, 0, 0.3018], ["La", "2b", 0, 0.5, 0.5], ["Ir", "4g", 0, 0.2887, 0]], "relaxed_in": "r²SCAN", "starting_structure": "a calculated one from the Alexandria database"}, "values": {"filled_shells": {"La 5d": {"electrons_per_atom": 2.6, "centre_eV": -2.25, "lower_mark_eV": -3.9, "upper_mark_eV": -0.5}, "La 4f": {"electrons_per_atom": 0.3, "centre_eV": -1.48, "lower_mark_eV": -2.9, "upper_mark_eV": -0.3}, "Ir 5d": {"electrons_per_atom": 8.3, "centre_eV": -2.26, "lower_mark_eV": -3.4, "upper_mark_eV": -0.9}}, "states_at_the_fermi_level_per_eV_per_atom": 0.48, "mean_states_per_eV_per_atom_in_ranges_from_the_fermi_level": {"−1.5 to 0 eV": 0.76, "−0.3 to 0 eV": 0.57, "0 to 0.3 eV": 0.47, "0 to 1.5 eV": 0.62}, "shares_at_the_fermi_level_percent": {"La 5d": 24, "Ir 5d": 22, "Ca 3d": 19, "La 4f": 3, "the rest": 31}, "states_at_the_fermi_level_per_eV_per_atom_of_its_element": {"Ca 3d": 0.23, "La 5d": 0.58, "La 4f": 0.078, "Ir 5d": 0.26}}, "ground_state": {"method": "r²SCAN", "program": "our DFT code", "energy_above_hull_meV_per_atom": 59, "magnetic_order": "none"}, "notes_on_the_results": {"notes": ["Within 1.5 eV of the Fermi level the density of states, per eV and atom and averaged over about 0.1 eV, is highest (1.36) at the lower end of that range. Within 1.5 eV of the Fermi level it is lowest (0.37) at +0.45 eV."]}, "run_times": {"this_property": ["Our DFT code, r²SCAN single point with density of states, 2 runs (5 atoms, 10×10×10 k-mesh, 18×18×18 k-mesh for the density of states): 21 to 25 s each on 16 vCPUs (AMD EPYC).", "Of these, the runs added for the analysis of the shells (methods run: r²SCAN) used 5.6 vCPU-minutes.", "Of these, the runs added for the analysis of the Fermi level (methods run: r²SCAN) used 6.7 vCPU-minutes.", "A calculation may also rest on runs that weren't added for it."]}}